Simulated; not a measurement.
{"material": "Mo₅Si₃ on Ga₂AsSb(001)", "family": "metallic compounds on III–V and II–VI semiconductors", "design": {"semiconductor": "Ga2AsSb", "face": "(001)", "contact": "Mo5Si3"}, "name": "Mo₅Si₃ on Ga₂AsSb(001)", "semiconductor": "Ga2AsSb", "semiconductor_face": "(001)", "contact": "Mo5Si3", "contact_structure": "relaxed from COD 1537674", "contact_space_group": "I4/mcm", "spin": "none, so any magnetic order is left out", "terminating_element": null, "segregated_element": null, "method": "Periodic cells of alternating semiconductor and contact, each with two interfaces and its own orientation of the contact, which takes the strain. The learned potential PET-MAD chose each cell's endings and arrangement. Our DFT code then relaxed all but the semiconductor's middle in r²SCAN (PAW, 480 eV). A barrier joins r²SCAN's Fermi level to the bulk's HSE06 band edges through the electrostatic potential in that middle, with spin–orbit coupling in the valence edge. It and the interface energy are means of the cell's two interfaces. The interface energy is against the bulk semiconductor and the strained contact, whose strain energy is the learned potential's, at the chemical potentials given, which are in the middle of any range that is left free, and against the pure element for any added atoms. That with no reservoir has each cell at the potentials that favour it least, of those that the two crystals allow with the difference between the two mixed elements held as given. A relaxation has settled once its forces are under 0.12 eV/Å and the next step promises under 0.03 eV, or once they are under 0.35 eV/Å and two steps have gained under 0.03 eV.", "check_against_measurements": {"summary": "This method failed its comparison with measurements on such contacts. Against 47 published barriers of cleanly laid contacts on III–V crystals, nearly all pure metals and two on an antimony-covered face, it was 0.30 eV off (root mean square), and 0.19 eV too low on average. The difference between two contacts on one crystal was 0.22 eV off, which is worse than the 0.17 eV of predicting none, though the difference between two semiconductors under one metal did beat that. These compounds, the ordered alloys and interface energies are unchecked. So these values are this method's, and aren't known to be a real contact's.", "properties": {}}, "notes": ["with one cell, the barrier is that of the arrangement found, and another search could give a different one", "arsenic's chemical potential is against its layers as r²SCAN relaxed them, which lie much further apart than in grey arsenic", "every interface is clean and at 0 K; the search lets the outer 3 to 4 Å of each crystal mix, which for a reactive metal can take up most or all of the contact, as that may be only 11 Å thick", "the search is short and can miss the lowest arrangement, and the barriers have no image lowering or band bending", "the k-mesh is shifted to leave out the zone's centre, so states at a band's very edge aren't sampled; a negative barrier means that the Fermi level lies in the band, and its size is rough", "VASP supplied the band edges' small steps from the k-mesh to the true extrema, and the spin–orbit shift", "the two mixed elements' chemical potentials differ as the energies of formation of GaAs and GaSb do, or as nearly as the contact allows", "Ga₂AsSb is an ordered crystal, which stands for the alloy with equal parts", "a parent compound's calculated gap is 0.2 to 0.4 eV too narrow, so this crystal's is probably narrower than the real alloy's"], "caution": "Some of these results are doubtful; see the notes after them.", "electron_barrier_eV": 0.16, "hole_barrier_eV": 0.25, "hse06_band_gap_eV": 0.41, "interface_energy_J_per_m2": 1.66, "interface_energy_with_no_reservoir_J_per_m2": 1.75, "values_are": "means over the cells", "cells_without_a_result": 0, "barrier_standard_error_eV": 0.14, "barrier_standard_error_is": "from the 0.14 eV by which such a contact's cells usually scatter", "chemical_potentials_against_the_elements_eV": {"Ga": -0.2, "As": -0.63, "Sb": -0.2, "Mo": -0.32, "Si": -0.53}, "cells": [{"contact_face": "(100)", "contact_strains_percent": [-3.1, -4.6], "area_angstrom2": 87.2, "formula": "As20Ga45Mo60Sb20Si36", "electron_barrier_eV": 0.16, "hole_barrier_eV": 0.25, "interface_energy_J_per_m2": 1.66, "k_mesh": [4, 4, 1], "largest_force_eV_per_angstrom": 0.16, "relaxation_settled": true, "thickest_mixed_layer_angstrom": 0.8, "contact_atoms": 96, "contact_atoms_over_3.6_angstrom_from_the_semiconductors": 66, "structure_from_the_learned_potential": {"lattice_angstrom": [[4.176, 8.351, 0.0], [-8.351, 4.176, 0.0], [1.726, 0.528, 40.408]], "species": ["Mo", "Mo", "Mo", "Mo", "Mo", "Mo", "Mo", "Mo", "Si", "Si", "Si", "Si", "Mo", "Mo", "Mo", "Mo", "Si", "Si", "Si", "Si", "Ga", "Ga", "Ga", "Ga", "Ga", "Ga", "Sb", "Sb", "Sb", "Sb", "Sb", "Ga", "Ga", "Ga", "Ga", "Ga", "As", "As", "As", "As", "As", "Ga", "Ga", "Ga", "Ga", "Ga", "Sb", "Sb", "Sb", "Sb", "Sb", "Ga", "Ga", "Ga", "Ga", "Ga", "As", "As", "As", "As", "As", "Ga", "Ga", "Ga", "Ga", "Ga", "Sb", "Sb", "Sb", "Sb", "Sb", "Ga", "Ga", "Ga", "Ga", "Ga", "As", "As", "As", "As", "As", "Ga", "Ga", "Ga", "Ga", "Ga", "Sb", "Sb", "Sb", "Sb", "Sb", "Ga", "Ga", "Ga", "Ga", "Ga", "As", "As", "Ga", "As", "Mo", "Ga", "Ga", "As", "As", "Ga", "Mo", "Mo", "Mo", "Mo", "Mo", "Mo", "Mo", "Si", "Si", "Si", "Si", "Mo", "Mo", "Mo", "Mo", "Si", "Si", "Mo", "Mo", "Mo", "Mo", "Si", "Si", "Mo", "Mo", "Mo", "Mo", "Si", "Si", "Si", "Si", "Mo", "Mo", "Mo", "Mo", "Mo", "Mo", "Mo", "Mo", "Si", "Si", "Si", "Si", "Mo", "Mo", "Mo", "Mo", "Mo", "Mo", "Si", "Si", "Mo", "Mo", "Si", "Si", "Mo", "Mo", "Mo", "Mo", "Si", "Si", "Si", "Si", "Mo", "Mo", "Mo", "Mo", "Mo", "Mo", "Mo", "Mo", "Si", "Si", "Si", "Si"], "cartesian_positions_angstrom": [[0.112, 3.911, -15.915], [-0.11, 8.622, -15.918], [-4.042, 5.992, -15.919], [-4.307, 10.717, -15.916], [-6.261, 4.177, -15.203], [-4.193, 3.118, -15.115], [0.023, 1.065, -15.116], [-2.087, 2.087, -15.03], [-4.175, 8.352, -14.886], [-2.087, 7.314, -14.876], [2.089, 5.214, -14.875], [0.002, 6.266, -14.848], [-6.162, 6.953, -14.356], [-2.181, 9.751, -14.363], [2.019, 7.618, -14.187], [-2.012, 4.911, -14.182], [-4.523, 5.191, -13.586], [-3.819, 11.517, -13.586], [-0.184, 3.201, -13.534], [0.191, 9.331, -13.539], [-1.222, 0.957, -12.469], [-2.937, 3.218, -12.466], [-2.03, 6.027, -11.922], [2.026, 6.502, -11.926], [-6.108, 6.702, -11.844], [-2.263, 10.005, -11.85], [0.09, 1.958, -10.349], [-4.276, 2.229, -10.356], [-0.002, 6.273, -10.266], [-4.072, 6.35, -10.222], [-4.286, 10.359, -10.219], [-0.067, 4.137, -8.733], [0.071, 8.408, -8.736], [-4.135, 12.478, -8.658], [-4.212, 4.234, -8.66], [-4.174, 8.354, -8.568], [-6.261, 4.18, -7.256], [2.039, 4.138, -7.297], [2.112, 8.364, -7.302], [-2.109, 4.172, -7.301], [-2.035, 8.397, -7.298], [-2.08, 10.447, -5.892], [-6.272, 6.266, -5.892], [2.076, 6.254, -5.923], [-2.088, 2.093, -5.91], [-2.076, 6.282, -5.923], [-4.176, 2.088, -4.326], [-4.176, 6.264, -4.326], [-4.176, 10.439, -4.326], [0.0, 2.088, -4.326], [0.0, 6.264, -4.326], [-4.176, 4.176, -2.748], [-4.176, 8.351, -2.748], [0.0, 0.0, -2.748], [0.0, 4.176, -2.748], [0.0, 8.351, -2.748], [-6.264, 4.176, -1.374], [2.088, 4.176, -1.374], [2.088, 8.351, -1.374], [-2.088, 4.176, -1.374], [-2.088, 8.351, -1.374], [-2.088, 10.439, 0.0], [-6.264, 6.264, 0.0], [2.088, 6.264, 0.0], [-2.088, 2.088, 0.0], [-2.088, 6.264, 0.0], [-4.176, 2.088, 1.579], [-4.176, 6.264, 1.579], [-4.176, 10.439, 1.579], [0.0, 2.088, 1.579], [0.0, 6.264, 1.579], [-4.176, 4.176, 3.158], [-4.176, 8.351, 3.158], [0.0, 0.0, 3.158], [0.0, 4.176, 3.158], [0.0, 8.351, 3.158], [-6.264, 4.176, 4.531], [2.088, 4.176, 4.531], [2.088, 8.351, 4.531], [-2.088, 4.176, 4.531], [-2.088, 8.351, 4.531], [-2.148, 10.425, 5.906], [-6.229, 6.265, 5.9], [2.009, 6.278, 5.96], [-2.054, 2.076, 5.827], [-2.033, 6.292, 5.952], [0.035, 10.317, 7.342], [-0.001, 2.07, 7.43], [-4.137, 6.266, 7.516], [-4.253, 10.358, 7.533], [-0.024, 6.376, 7.73], [-3.988, 4.034, 8.861], [-8.223, 4.146, 8.994], [-0.166, 4.113, 9.082], [-4.249, 8.278, 9.202], [0.008, 8.59, 9.327], [-6.012, 4.021, 10.304], [-6.47, 7.708, 10.342], [-2.252, 8.76, 10.533], [-2.207, 3.785, 10.552], [-4.429, 2.204, 11.32], [-0.333, 0.535, 11.314], [1.298, 8.516, 11.816], [-1.774, 6.805, 11.999], [1.91, 5.194, 12.053], [-3.055, 10.535, 12.147], [1.096, 2.682, 12.707], [-3.196, 4.818, 12.708], [-1.711, 2.443, 12.726], [-5.865, 4.606, 12.747], [-1.109, 9.004, 13.218], [3.083, 6.98, 13.293], [0.346, 6.671, 13.375], [-0.695, 4.496, 13.673], [-4.201, 2.783, 13.751], [-4.82, 6.696, 13.747], [0.025, 0.704, 13.83], [1.861, 4.395, 14.558], [-2.355, 6.498, 14.581], [1.602, 9.185, 14.638], [-2.543, 11.29, 14.69], [-4.539, 9.91, 15.359], [-2.478, 8.867, 15.363], [-2.446, 3.681, 15.385], [-0.354, 2.639, 15.429], [-4.536, 4.711, 15.462], [-6.608, 5.776, 15.466], [-0.374, 7.844, 15.469], [1.733, 6.799, 15.472], [-0.475, 10.237, 16.194], [3.71, 8.145, 16.222], [-4.432, 7.53, 16.198], [-0.257, 5.43, 16.183], [-2.77, 5.61, 17.076], [1.392, 3.541, 17.087], [-6.292, 3.818, 17.106], [-2.119, 1.733, 17.071], [-1.723, 7.741, 17.652], [2.472, 5.651, 17.645], [-3.177, 10.03, 17.647], [1.0, 7.948, 17.664], [-5.262, 5.863, 18.163], [-1.095, 3.769, 18.153], [-3.797, 3.559, 18.148], [0.372, 1.481, 18.155], [-4.2, 7.997, 18.713], [-0.022, 5.899, 18.708], [-0.698, 9.78, 18.713], [3.487, 7.693, 18.727], [-2.553, 6.06, 19.598], [1.619, 3.974, 19.608], [-6.52, 3.351, 19.603], [-2.341, 1.265, 19.6], [-2.449, 8.884, 20.389], [1.726, 6.794, 20.39], [-4.537, 4.708, 20.374], [-0.363, 2.621, 20.384], [-4.539, 9.928, 20.393], [-0.363, 7.834, 20.386], [-6.631, 5.751, 20.381], [-2.446, 3.667, 20.379], [-4.644, 7.106, 21.14], [-0.46, 5.019, 21.169], [-0.26, 0.221, 21.177], [-4.426, 2.306, 21.142], [-2.79, 10.813, 22.032], [1.382, 8.721, 22.038], [2.069, 4.87, 22.043], [-2.112, 6.956, 22.03], [-5.903, 4.596, 22.592], [-1.709, 2.505, 22.618], [0.991, 2.731, 22.619], [-3.165, 4.816, 22.59], [3.081, 6.898, 23.202], [-1.099, 8.967, 23.175], [-3.793, 8.799, 23.176], [0.376, 6.691, 23.199], [-0.029, 0.677, 23.713], [-4.196, 2.746, 23.616], [-4.871, 6.669, 23.617], [-0.687, 4.56, 23.712]]}, "structure_relaxed_in_r2scan": {"lattice_angstrom": [[4.176, 8.351, 0.0], [-8.351, 4.176, 0.0], [1.73, 0.522, 40.434]], "species": ["Mo", "Mo", "Mo", "Mo", "Mo", "Mo", "Mo", "Mo", "Si", "Si", "Si", "Si", "Mo", "Mo", "Mo", "Mo", "Si", "Si", "Si", "Si", "Ga", "Ga", "Ga", "Ga", "Ga", "Ga", "Sb", "Sb", "Sb", "Sb", "Sb", "Ga", "Ga", "Ga", "Ga", "Ga", "As", "As", "As", "As", "As", "Ga", "Ga", "Ga", "Ga", "Ga", "Sb", "Sb", "Sb", "Sb", "Sb", "Ga", "Ga", "Ga", "Ga", "Ga", "As", "As", "As", "As", "As", "Ga", "Ga", "Ga", "Ga", "Ga", "Sb", "Sb", "Sb", "Sb", "Sb", "Ga", "Ga", "Ga", "Ga", "Ga", "As", "As", "As", "As", "As", "Ga", "Ga", "Ga", "Ga", "Ga", "Sb", "Sb", "Sb", "Sb", "Sb", "Ga", "Ga", "Ga", "Ga", "Ga", "As", "As", "Ga", "As", "Mo", "Ga", "Ga", "As", "As", "Ga", "Mo", "Mo", "Mo", "Mo", "Mo", "Mo", "Mo", "Si", "Si", "Si", "Si", "Mo", "Mo", "Mo", "Mo", "Si", "Si", "Mo", "Mo", "Mo", "Mo", "Si", "Si", "Mo", "Mo", "Mo", "Mo", "Si", "Si", "Si", "Si", "Mo", "Mo", "Mo", "Mo", "Mo", "Mo", "Mo", "Mo", "Si", "Si", "Si", "Si", "Mo", "Mo", "Mo", "Mo", "Mo", "Mo", "Si", "Si", "Mo", "Mo", "Si", "Si", "Mo", "Mo", "Mo", "Mo", "Si", "Si", "Si", "Si", "Mo", "Mo", "Mo", "Mo", "Mo", "Mo", "Mo", "Mo", "Si", "Si", "Si", "Si"], "cartesian_positions_angstrom": [[0.097, 3.916, -15.96], [-0.094, 8.629, -15.963], [-4.049, 5.967, -15.858], [-4.301, 10.753, -15.854], [-6.264, 4.183, -15.217], [-4.225, 3.081, -15.027], [0.052, 1.114, -15.027], [-2.087, 2.097, -14.898], [-4.174, 8.36, -14.79], [-2.081, 7.33, -14.861], [2.085, 5.213, -14.858], [0.0, 6.273, -14.842], [-6.183, 6.958, -14.366], [-2.164, 9.762, -14.367], [1.994, 7.614, -14.172], [-1.993, 4.929, -14.172], [-4.552, 5.158, -13.501], [-3.798, 11.562, -13.5], [-0.125, 3.343, -13.512], [0.128, 9.201, -13.514], [-1.172, 0.988, -12.499], [-3.005, 3.205, -12.498], [-2.01, 5.936, -11.875], [2.008, 6.602, -11.877], [-5.994, 6.662, -11.823], [-2.357, 10.054, -11.823], [0.147, 1.954, -10.376], [-4.321, 2.228, -10.378], [0.0, 6.267, -10.239], [-4.014, 6.365, -10.161], [-4.339, 10.344, -10.164], [-0.05, 4.112, -8.736], [0.05, 8.421, -8.736], [-4.139, 12.489, -8.66], [-4.212, 4.219, -8.659], [-4.176, 8.355, -8.51], [-6.264, 4.177, -7.251], [2.028, 4.128, -7.274], [2.104, 8.369, -7.306], [-2.103, 4.162, -7.306], [-2.028, 8.404, -7.274], [-2.078, 10.452, -5.884], [-6.273, 6.254, -5.885], [2.072, 6.26, -5.927], [-2.088, 2.089, -5.91], [-2.072, 6.27, -5.927], [-4.176, 2.088, -4.326], [-4.176, 6.264, -4.326], [-4.176, 10.439, -4.326], [0.0, 2.088, -4.326], [0.0, 6.264, -4.326], [-4.176, 4.176, -2.748], [-4.176, 8.351, -2.748], [0.0, 0.0, -2.748], [0.0, 4.176, -2.748], [0.0, 8.351, -2.748], [-6.264, 4.176, -1.374], [2.088, 4.176, -1.374], [2.088, 8.351, -1.374], [-2.088, 4.176, -1.374], [-2.088, 8.351, -1.374], [-2.088, 10.439, 0.0], [-6.264, 6.264, 0.0], [2.088, 6.264, 0.0], [-2.088, 2.088, 0.0], [-2.088, 6.264, 0.0], [-4.176, 2.088, 1.579], [-4.176, 6.264, 1.579], [-4.176, 10.439, 1.579], [0.0, 2.088, 1.579], [0.0, 6.264, 1.579], [-4.176, 4.176, 3.158], [-4.176, 8.351, 3.158], [0.0, 0.0, 3.158], [0.0, 4.176, 3.158], [0.0, 8.351, 3.158], [-6.264, 4.176, 4.531], [2.088, 4.176, 4.531], [2.088, 8.351, 4.531], [-2.088, 4.176, 4.531], [-2.088, 8.351, 4.531], [-2.146, 10.426, 5.902], [-6.239, 6.267, 5.898], [2.02, 6.276, 5.954], [-2.046, 2.077, 5.827], [-2.041, 6.29, 5.957], [0.036, 10.33, 7.332], [0.001, 2.105, 7.431], [-4.153, 6.268, 7.514], [-4.246, 10.368, 7.516], [-0.016, 6.408, 7.708], [-4.01, 4.036, 8.873], [-8.259, 4.16, 8.983], [-0.164, 4.164, 9.076], [-4.207, 8.301, 9.185], [0.034, 8.588, 9.33], [-6.069, 3.961, 10.287], [-6.444, 7.768, 10.305], [-2.209, 8.759, 10.513], [-2.202, 3.794, 10.532], [-4.41, 2.206, 11.288], [-0.355, 0.636, 11.276], [1.305, 8.522, 11.821], [-1.732, 6.81, 11.967], [1.97, 5.249, 12.014], [-3.045, 10.5, 12.099], [1.102, 2.763, 12.697], [-3.2, 4.86, 12.668], [-1.724, 2.441, 12.703], [-5.876, 4.584, 12.729], [-1.045, 8.993, 13.175], [3.122, 6.999, 13.303], [0.362, 6.613, 13.356], [-0.718, 4.473, 13.68], [-4.167, 2.796, 13.731], [-4.815, 6.697, 13.716], [0.019, 0.731, 13.798], [1.873, 4.359, 14.524], [-2.354, 6.474, 14.549], [1.611, 9.165, 14.604], [-2.523, 11.276, 14.595], [-4.504, 9.905, 15.343], [-2.475, 8.858, 15.313], [-2.451, 3.662, 15.398], [-0.347, 2.63, 15.427], [-4.524, 4.723, 15.428], [-6.6, 5.777, 15.435], [-0.366, 7.838, 15.433], [1.748, 6.779, 15.452], [-0.478, 10.227, 16.182], [3.715, 8.13, 16.233], [-4.427, 7.518, 16.166], [-0.256, 5.427, 16.16], [-2.774, 5.583, 17.069], [1.389, 3.51, 17.08], [-6.267, 3.838, 17.07], [-2.101, 1.734, 17.066], [-1.732, 7.719, 17.625], [2.462, 5.614, 17.629], [-3.158, 10.07, 17.63], [1.014, 7.959, 17.64], [-5.255, 5.877, 18.173], [-1.085, 3.778, 18.17], [-3.805, 3.53, 18.158], [0.363, 1.459, 18.18], [-4.181, 8.014, 18.718], [-0.012, 5.904, 18.708], [-0.703, 9.76, 18.729], [3.477, 7.677, 18.739], [-2.545, 6.063, 19.59], [1.626, 3.976, 19.606], [-6.523, 3.352, 19.597], [-2.334, 1.262, 19.608], [-2.444, 8.881, 20.399], [1.728, 6.787, 20.385], [-4.532, 4.706, 20.403], [-0.356, 2.621, 20.401], [-4.524, 9.931, 20.4], [-0.367, 7.824, 20.378], [-6.62, 5.745, 20.404], [-2.443, 3.667, 20.399], [-4.631, 7.118, 21.18], [-0.452, 5.036, 21.232], [-0.261, 0.205, 21.239], [-4.434, 2.292, 21.184], [-2.782, 10.791, 22.064], [1.358, 8.686, 22.032], [2.102, 4.895, 22.039], [-2.107, 6.972, 22.06], [-5.926, 4.577, 22.619], [-1.718, 2.48, 22.62], [1.004, 2.753, 22.624], [-3.137, 4.833, 22.617], [3.12, 6.939, 23.202], [-1.097, 8.986, 23.231], [-3.79, 8.778, 23.237], [0.343, 6.648, 23.208], [0.008, 0.725, 23.801], [-4.175, 2.764, 23.648], [-4.887, 6.648, 23.648], [-0.722, 4.508, 23.797]]}}], "notes_on_the_results": {"notes": ["at electron barriers under 0.19 eV the Fermi level is inside r²SCAN's own conduction band, whose electrons may hold the barrier up", "the search could add or remove atoms at the chemical potentials given, as if from a reservoir, and the interface energy includes what that gained; had the two crystals been their only source, with pure elements left over or the alloy's proportions shifted, the same cells would give 1.75 J/m², or less if those elements reacted in turn", "along (001) this ordered alloy is a stack of pure planes, and the search tried only three of each face's four endings, so which parent compound's layer meets the contact, and a surplus of up to a plane, may come from that limit or from only a slight preference"]}, "run_times": ["structure search with the learned potential PET-MAD (181 atoms): 987 s on 16 vCPUs (AMD EPYC).", "r²SCAN relaxation in our DFT code (181 atoms): 585 s on 16 vCPUs (AMD EPYC).", "r²SCAN single point in our DFT code (181 atoms): 730 s on 60 vCPUs (Intel Xeon)."]}